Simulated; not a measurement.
{"formula": "Na4EuSi2Po6", "space_group": "C2", "property": "magnetic ordering temperature, exchange couplings and magnons", "method": {"name": "r²SCAN+U (U = 5.4 eV on Eu) linear response, with a classical Monte Carlo", "program": "The DFT code and UppASD 6.0.2", "known_error": "It gave 0.5 to 2.9 times the measured one, and came within a quarter for none."}, "notes": ["These values belong to the calculated collinear order, which may well not be the real one, and another order would have others.", "The spins are turned slightly, with all the electrons free to relax, and the energy is mapped on E = −Σ J e·e over pairs of unit vectors, so a positive J favours parallel spins.", "The model leaves out anisotropy, which can hold a collinear order against a small gain.", "The Curie–Weiss temperature is much rougher than an ordering temperature, and can have the wrong sign where couplings compete.", "A coupling's neighbours are the number of such pairs that an atom of its first site has, on average.", "With the same couplings, quantum spins S would have mean-field and Curie–Weiss temperatures (S + 1)/S times as large as these classical ones.", "The model leaves out the spins' dipolar energy, which matters where they order at a few kelvin.", "With a U the couplings and magnons may still be too strong. Classical spins order too low, which can hide that in the temperature.", "The values leave out spin–orbit coupling.", "The remaining notes are on the crystal's structure and ground state.", "Nearly all the compounds of Po from which the hull is built are copies of like elements' compounds, so a missing competing phase is likelier than usual.", "r²SCAN puts Eu's filled 4f levels too high, which narrows the gap of a compound of divalent Eu or closes it, and its volume can be 5% too small.", "The ground state's two gaps alone don't show whether spin–orbit coupling has inverted the bands.", "Without spin–orbit coupling, the gap in r²SCAN+rVV10 of a compound of Pb, Bi or Po can be far wider than the real one, as it is in PbTe and Bi₂Te₃.", "With spin–orbit coupling a gap in r²SCAN+rVV10 is usually too narrow, unless the bands are inverted, so it needn't be nearer the real one than the gap without.", "r²SCAN+rVV10 can choose the wrong magnetic order, or give one to a crystal that really has none."], "caution": "Some of these results are doubtful; see the notes after them.", "structure": {"cell": {"a": 7.786, "b": 13.497, "c": 8.578, "beta": 107.58}, "sites": [["Na", "2a", 0, 0, 0], ["Na", "2a", 0, 0.3306, 0], ["Na", "2a", 0, 0.6541, 0], ["Na", "2b", 0, 0.8278, 0.5], ["Eu", "2b", 0, 0.1637, 0.5], ["Si", "4c", 0.0472, 0.4948, 0.6444], ["Po", "4c", 0.2414, 0.4922, 0.2588], ["Po", "4c", 0.2459, 0.337, 0.7485], ["Po", "4c", 0.2363, 0.6565, 0.7446]], "relaxed_in": "r²SCAN+rVV10", "starting_structure": "a guess, made by putting other elements into another crystal's structure, with its cell estimated from like compounds, by learned potentials and a fit to DFT's volumes"}, "values": {"curie_temperature_K": null, "mean_field_temperature_K": null, "curie_weiss_temperature_K": -0.34, "model_keeps_the_order": false, "magnon_bandwidth_meV": null, "mean_spins_with_what_they_induce_μB": {"Eu": 7.0}, "chief_couplings": [{"pair": "Eu–Eu", "distance_Å": 7.79, "neighbours": 6, "J_meV": 0.0}, {"pair": "Eu–Eu", "distance_Å": 9.69, "neighbours": 2, "J_meV": -0.05}]}, "ground_state": {"method": "r²SCAN+rVV10", "program": "dft", "energy_above_hull_meV_per_atom": 6, "magnetic_order": "ferromagnetic", "kind_of_order_is_decided_in_this_method": false}, "notes_on_the_results": {"notes": ["Europium's couplings are weak, so they can be sensitive to the PAW data, to the U, and to the orbitals on which that acts, which here are orthogonalised pseudo-atomic ones.", "In this calculation it is an insulator.", "All of one atom's couplings add up to: Eu −0.09 meV. The model fades them out between 7 and 14 Å, and each sum is of the faded ones, though the chief couplings are given whole. Couplings that aren't listed change these sums markedly.", "Cooled in UppASD, the model ends in another collinear order, 0.10 meV per spin below this order. In that state the Eu–Eu pairs at 9.69 Å that are parallel in this order have a mean cosine of −1.00, and the Eu–Eu pairs at 10.68 Å that are parallel in this order have a mean cosine of −1.00.", "In a classical Monte Carlo (UppASD) the cooled state orders at 0.29 K, against 0.42 K in mean field. Since that state isn't the collinear order that was calculated, neither of its temperatures is given as a value. Couplings from small turns may not hold so far from the calculated order, so they suggest only that turning some spins would lower it. The order's stiffness depends on distant couplings, which fade out of the model between 7 and 14 Å, so the Monte Carlo's figure is rough.", "The response is on a k-mesh of 45 points, with a smearing of 0.05 eV.", "The remaining notes are on the crystal's structure and ground state.", "The magnetic order is undecided, since the lowest states are too close to rank with confidence. The spins lie 7.8 Å or more apart and hardly couple, so they would be paramagnetic at all but the lowest temperatures."]}, "run_times": {"this_property": ["r²SCAN+U single point (13 atoms, 36 k-points, spin-polarised, light settings): 2.0 min on 4 vCPUs (Intel Xeon).", "r²SCAN+U single point with exchange couplings (13 atoms, 45 k-points, spin-polarised): 2.2 min on 16 vCPUs (Intel Xeon).", "UppASD, classical Heisenberg Monte Carlo temperature scan with the model's ground state (1 spin and 15 couplings per cell, supercells of some thousands of spins): 71 s on 2 vCPUs (AMD EPYC).", "Together these used 45 vCPU-minutes."]}}